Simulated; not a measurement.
{"what": "The passage of one Al atom through monolayer 1H-MoSe₂ with two neighbouring empty Se columns.", "series": ["Metals through monolayer 1H-MoSe₂ with two neighbouring empty Se columns (the metal changes)", "Al through openings in monolayer 1H-MoSe₂ (the opening changes)"], "method": "Plane-wave PAW DFT in our DFT code, with a smooth cutoff about 450 eV, Gaussian smearing of 0.01 eV, a dipole correction and a search for lower electronic states at each minimum and top. Structures, and every value that names no other method, are from r²SCAN+rVV10 on Γ alone, at its own lattice constant. The values of HSE06+rVV10, rev-vdW-DF2, RPBE are single points at those structures, and not their own minima or saddles. HSE06's rVV10 has our DFT code's own fitted damping. RPBE has no dispersion. Each value under energies includes the change that r²SCAN+rVV10 gave on a Γ-centred 3×3 k-mesh. The periodic cell is neutral, with one guest, and the sheet free-standing, with no substrate, metal film or field. Energies are static, with no zero-point or thermal terms, and with collinear spin and no spin–orbit coupling.", "search": "The learned potential PET-MAD-S 1.6 proposed the structures: it dropped the atom on up to ten spots of each face (or of one, where they're alike) and put it at 16 random places in the sheet, all within 3.1 Å of the defect's middle, and relaxed 7 ways through, of which 1 had its minima relaxed in DFT. The minima and tops given here were then relaxed in r²SCAN+rVV10, with every atom free and the cell fixed, the tops by a climbing elastic band. The atom was also dropped into the widest channel in r²SCAN+rVV10 itself. The path is the lowest over all those hops, which may be joined through copies by symmetry. Hops that looked far lower than the highest weren't climbed. No search was made for a path on which one of the sheet's atoms goes on in the guest's place, so a lower route may exist. Bands were split at their relaxed dips, which then count as stops.", "lab_check": "The barriers are unchecked, as we found no measured one for a metal's passage through a known opening. Against related measurements, mostly on supported sheets or bulk crystals, r²SCAN+rVV10 missed two of our marks. Taking a top under the free atom's energy plus 0.3 eV as passable, it gave 4 of 5 reported outcomes (3 of them inferred with DFT's help), but not the only one that was blocked, Au at bilayer silica. For K on graphene it gave a binding 46% (0.46 eV) stronger, and a height just over 7% lower, than those on graphite, against marks of 25% and 7%. It met our marks on 6 bond lengths in graphene's holes (1.2% off on average; 4 are EXAFS fits of N-doped carbon powders) and on adatoms' sites and magnetism (5 of 6 right, but not Co's site).", "known_errors": "The search can miss a lower path or minimum. A second one, with other random starts and twice the effort, moved 5 of 58 random cases' barriers by over 0.1 eV: one down by 0.4 eV (53%), and four up by 8 to 14%. Another learned potential led DFT to a barrier over 0.1 eV lower in 2 of 27 (by 4 to 5%), and to such a deeper minimum in 1 of 28 (by 7% of its binding). Cells about twice as large moved 10 barriers by 0.05 eV on average (1.5% of their mean, but 45% of the smallest), and their binding energies by up to 7%, though the cases that depend most on the k-mesh weren't among them. In 4 cases VASP, on the same structures, differed by up to 0.02 eV in the barrier (at most 8%) and up to 0.13 eV in the binding energy (29% of that one).", "definitions": "A minimum counts if the guest has pulled none of the sheet's atoms from its place and lies within 3.9 Å of the defect's axis, or else only where no other was found. A landing is the lowest such one that an atom dropped from that side relaxed into, which can lie within the sheet, or at which the proposed paths stopped at over 2.2 Å from the middle on that side, if the way from there has the same top. A barrier is the path's top over that landing, so it leaves out the energy to get away again afterwards. The binding energy is the free atom's and the empty sheet's, less that of the deepest minimum that counts, which needn't lie on the path. A height is over the sheet's middle plane, as that lies about the atom. The solid metal is fcc Al. Where the atom slides on from such a landing, over humps of under 0.1 eV, to a minimum that still lies over 0.2 Å on its side, that is the landing instead.", "empty_sheet": {"cell": "Mo27Se50", "unstrained_lattice_constant_A": 3.304, "faces_are_alike": true, "widest_straight_channel_radius_to_the_nuclei_A": 2.0, "cell_moment_muB": {"r²SCAN+rVV10": 0.0, "HSE06+rVV10": 0.0, "rev-vdW-DF2": 0.0, "RPBE": 0.0}, "highest_filled_and_lowest_empty_level_from_the_upper_vacuum_eV": {"r²SCAN+rVV10": [-5.41, -4.77], "HSE06+rVV10": [-5.7, -4.52]}, "about": "This is the lowest form that was found from starts near the plain cut. One whose atoms have hopped to other sites could be lower.", "largest_move_as_the_opening_relaxed_A": 1.86}, "free_atom_moment_muB": {"r²SCAN+rVV10": 1.0, "HSE06+rVV10": 1.0, "rev-vdW-DF2": 1.0, "RPBE": 1.0}, "outcome": "From above the atom can stop at a height of 1.4 Å, but a way that never rises more than 0.1 eV above that leads on to a minimum that is 0.25 eV lower, in r²SCAN+rVV10 on the coarser k-mesh. So that minimum is taken as the landing. In r²SCAN+rVV10 the opening holds the atom 2.5 eV more tightly than the perfect sheet does, so getting away costs more than passing.", "energies": {"barrier_from_above_eV": {"r²SCAN+rVV10": 0.18, "HSE06+rVV10": 0.09, "rev-vdW-DF2": 0.17, "RPBE": 0.22}, "binding_energy_eV": {"r²SCAN+rVV10": 3.92, "HSE06+rVV10": 4.25, "rev-vdW-DF2": 3.58, "RPBE": 3.06}, "top_over_the_free_atom_eV": {"r²SCAN+rVV10": -3.74, "HSE06+rVV10": -4.16, "rev-vdW-DF2": -3.41, "RPBE": -2.83}, "deepest_minimum_over_the_solid_metal_eV": {"r²SCAN+rVV10": -0.18}, "top_over_the_solid_metal_eV": {"r²SCAN+rVV10": 0.0}, "deepest_minimum_over_an_adatom_on_the_perfect_sheet_eV": {"r²SCAN+rVV10": -2.55, "HSE06+rVV10": -2.76, "rev-vdW-DF2": -2.31, "RPBE": -2.28}, "top_over_an_adatom_on_the_perfect_sheet_eV": {"r²SCAN+rVV10": -2.37, "HSE06+rVV10": -2.67, "rev-vdW-DF2": -2.14, "RPBE": -2.05}}, "agreement": {"barrier_from_above": "The 4 functionals span 0.13 eV (72% of r²SCAN+rVV10's value), and agree on the sign.", "binding_energy": "The 4 functionals span 1.19 eV (30% of r²SCAN+rVV10's value), and agree on the sign.", "top_over_the_free_atom": "The 4 functionals span 1.33 eV (36% of r²SCAN+rVV10's value), and agree on the sign."}, "landing_from_above": {"height_A": 1.01, "nearest_neighbours_A": {"Mo": [2.43, 2.6], "Se": [2.53, 2.58]}, "guest_hirshfeld_moment_muB": 0.04, "guest_bader_charge_e": 1.54, "largest_move_of_a_sheet_atom_A": 0.33, "cell_moment_muB": {"r²SCAN+rVV10": 1.0, "HSE06+rVV10": 1.0, "rev-vdW-DF2": 1.0, "RPBE": 1.0}, "highest_filled_and_lowest_empty_level_from_the_upper_vacuum_eV": {"r²SCAN+rVV10": [-5.14, -4.68], "HSE06+rVV10": [-5.47, -4.55]}}, "top_of_the_path": {"height_A": -0.0, "nearest_neighbours_A": {"Mo": [2.41, 2.5, 2.75]}, "guest_hirshfeld_moment_muB": 0.09, "guest_bader_charge_e": 1.56, "largest_move_of_a_sheet_atom_A": 0.44, "cell_moment_muB": {"r²SCAN+rVV10": 1.0, "HSE06+rVV10": 1.0, "rev-vdW-DF2": 1.0, "RPBE": 1.0}, "highest_filled_and_lowest_empty_level_from_the_upper_vacuum_eV": {"r²SCAN+rVV10": [-5.19, -4.76], "HSE06+rVV10": [-5.5, -4.63]}, "energy_of_bending_the_sheet_alone_eV": 0.63}, "path": {"about": "From above to below, in r²SCAN+rVV10, without the finer mesh. Energies count from the landing from above, and the images' include the smearing's entropy.", "steps": [{"minimum_eV": 0.0, "height_A": 1.01, "nearest_neighbours_A": {"Mo": [2.43, 2.6], "Se": [2.53, 2.58]}}, {"hop": "climbed", "top_eV": 0.2, "images_height_A": [1.01, 0.58, -0.0, -0.56, -1.01], "images_eV": [0.0, 0.09, 0.2, 0.09, 0.0], "images_cell_moment_muB": [1.0, 1.0, 1.0, 1.0, 1.0]}, {"minimum_eV": 0.0, "height_A": -1.01, "nearest_neighbours_A": {"Mo": [2.43, 2.6], "Se": [2.53, 2.58]}}], "crosses_this_far_from_the_axis_A": 2.9}, "structures": {"about": "Cartesian positions in Å, from r²SCAN+rVV10, of the guest and of 24 of the sheet's atoms about its way.", "cell": [[14.866, 8.583, 0.0], [-14.866, 8.583, 0.0], [0.0, 0.0, 17.0]], "empty": ["Mo 2.14 -0.85 0.00", "Se 3.93 -1.35 1.68", "Se 3.93 -1.35 -1.68", "Se -3.90 1.49 -1.64", "Mo 5.65 -0.39 0.00", "Mo -0.38 -0.86 0.00", "Mo -2.23 2.57 0.00", "Se -2.41 4.35 1.70", "Se -2.41 4.35 -1.70", "Mo 0.11 2.32 0.00", "Se 0.83 0.56 1.72", "Se 0.83 0.56 -1.72", "Mo -0.78 5.26 0.00", "Se 0.81 4.11 1.64", "Se 0.81 4.11 -1.64", "Mo 4.16 2.47 0.00", "Se 5.73 1.48 1.66", "Se 5.73 1.48 -1.66", "Mo 2.55 5.16 0.00", "Se 4.18 4.30 1.67", "Se 4.18 4.30 -1.67", "Mo 0.88 -3.24 0.00", "Se -2.21 -1.35 1.67", "Se -2.21 -1.35 -1.67"], "landing_from_above": ["Al 2.32 2.12 1.05", "Mo 2.08 -0.79 0.05", "Se 3.94 -1.29 1.67", "Se 3.89 -1.26 -1.63", "Se -3.95 1.48 -1.68", "Mo 5.70 -0.39 0.00", "Mo -0.45 -0.91 0.01", "Mo -2.35 2.57 -0.02", "Se -2.46 4.36 1.70", "Se -2.43 4.37 -1.71", "Mo -0.08 2.25 0.05", "Se 0.59 0.46 1.88", "Se 0.69 0.55 -1.68", "Mo -0.79 5.23 0.02", "Se 0.79 4.08 1.73", "Se 0.80 4.03 -1.57", "Mo 4.47 2.59 0.02", "Se 5.90 1.46 1.70", "Se 5.87 1.46 -1.70", "Mo 2.56 5.12 0.02", "Se 4.27 4.40 1.74", "Se 4.21 4.35 -1.71", "Mo 0.85 -3.24 0.00", "Se -2.29 -1.40 1.67", "Se -2.25 -1.40 -1.69"], "top_of_the_path": ["Al 2.29 1.85 0.00", "Mo 2.12 -0.90 0.00", "Se 3.94 -1.32 1.67", "Se 3.94 -1.32 -1.67", "Se -3.97 1.49 -1.66", "Mo 5.70 -0.39 0.00", "Mo -0.43 -0.94 0.00", "Mo -2.42 2.63 0.00", "Se -2.49 4.41 1.72", "Se -2.49 4.41 -1.72", "Mo -0.17 2.32 0.00", "Se 0.72 0.54 1.71", "Se 0.72 0.53 -1.71", "Mo -0.84 5.27 0.00", "Se 0.73 4.06 1.63", "Se 0.73 4.06 -1.63", "Mo 4.57 2.63 0.00", "Se 5.91 1.46 1.72", "Se 5.91 1.46 -1.72", "Mo 2.55 5.08 0.00", "Se 4.23 4.37 1.73", "Se 4.23 4.37 -1.74", "Mo 0.86 -3.28 0.00", "Se -2.24 -1.38 1.68", "Se -2.24 -1.38 -1.68"]}, "run_times": ["relaxation with r²SCAN+rVV10 in our DFT code (3 atoms): 7 s on 8 vCPUs (AMD EPYC).", "starting structures, relaxed by the learned potential PET-MAD-S 1.6 (77 atoms): 75 s on 4 vCPUs (AMD EPYC).", "r²SCAN+rVV10 relaxations in our DFT code, with searches for lower electronic states, 27 runs (77 to 78 atoms): 185 to 1,369 s each on 16 vCPUs (AMD EPYC, Intel Xeon).", "a search for resting places and paths, by the learned potential PET-MAD-S 1.6 (78 atoms): 840 s on 8 vCPUs (AMD EPYC).", "r²SCAN+rVV10 climbing elastic band in our DFT code, with a search for lower electronic states at its top, 3 runs (78 atoms): 629 to 1,772 s each on 16 vCPUs (AMD EPYC, Intel Xeon).", "single points in our DFT code, with searches for lower electronic states, by r²SCAN+rVV10, rev-vdW-DF2, RPBE, 5 runs (1 to 78 atoms): 148 to 852 s each on 16 vCPUs (AMD EPYC).", "HSE06+rVV10 single point in our DFT code, started from r²SCAN+rVV10's, with searches for lower electronic states, 3 runs (1 to 78 atoms): 21 to 102 s each on one H200.", "HSE06+rVV10 single point in our DFT code, started from r²SCAN+rVV10's, with searches for lower electronic states, 2 runs (78 atoms): 47 to 48 s each on one H100.", "single points in our DFT code, with searches for lower electronic states, by r²SCAN+rVV10 (77 atoms): 457 s on 16 vCPUs (AMD EPYC).", "r²SCAN+rVV10 relaxation of the solid metal in our DFT code (1 atoms): 6 s on 8 vCPUs (AMD EPYC)."]}